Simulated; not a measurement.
{"formula": "TlAuUS3", "space_group": "Cmcm", "property": "band gap", "method": {"name": "HSE06, without phonons or spin–orbit coupling", "program": "dft", "known_error": "We have no test on such magnets, and in our tests on four magnetic dioxides of actinides HSE06 missed the measured gap by 0.3 eV on average."}, "notes": ["Whether the gap is direct is judged in the zone of the magnetic cell, which is twice as large as the crystal's primitive cell and folds its bands.", "Spin–orbit coupling, which is left out, splits a partly filled f shell, and may change this gap markedly.", "The remaining notes are on the crystal's structure and ground state.", "A partly filled 5f shell has several states in r²SCAN, and a calculation can end in one that is up to 0.1 eV per atom above the lowest, with another gap and another ranking of the magnetic orders.", "The ground state's moments on uranium are the spins alone, without the orbital moments that spin–orbit coupling brings. The real moments on uranium, and their order, may be quite different, or they may vanish.", "r²SCAN puts the filled 5f levels of uranium too high and the empty ones too low, so the real gap may be much wider than r²SCAN's.", "r²SCAN+rVV10 can choose the wrong magnetic order, or give one to a crystal that really has none."], "caution": "The crystal's structure or ground state is in some doubt; see the notes after the results.", "structure": {"cell": {"a": 4.127, "b": 13.951, "c": 10.338}, "sites": [["Tl", "4c", 0, 0.2747, 0.25], ["Au", "4c", 0, 0.5978, 0.25], ["U", "4a", 0, 0, 0], ["S", "4c", 0, 0.9452, 0.25], ["S", "8f", 0, 0.372, 0.5268]], "relaxed_in": "r²SCAN+rVV10", "starting_structure": "a calculated one from the Alexandria database"}, "values": {"band_gap_eV": 1.63, "gap_type": "indirect", "least_direct_gap_eV": 1.68, "band_gap_with_spin_orbit_eV": null}, "ground_state": {"method": "r²SCAN+rVV10", "program": "dft", "energy_above_hull_meV_per_atom": 19, "band_gap_eV": 0.7, "band_gap_with_spin_orbit_eV": 0.59, "magnetic_order": "antiferromagnetic"}, "notes_on_the_results": {"notes": ["HSE06 with spin–orbit coupling isn't set up here for magnets. The change that the coupling makes in r²SCAN+rVV10 would leave a gap of 1.52 eV, but what it does to this partly filled shell there needn't hold in HSE06.", "The remaining notes are on the crystal's structure and ground state.", "In its magnetic order, a distortion strains the crystal by up to 0.4% and shifts atoms by up to 0.04 Å, which is averaged out in the structure that is given."]}, "run_times": {"this_property": ["HSE06 single point with band energies, with its SCF unconverged (24 atoms, 12 k-points, bands at 9 k-points, spin-polarised): 2.9 min on 16 vCPUs (Intel Xeon).", "HSE06 single point with band energies, 2 runs (24 atoms, 12 k-points, bands at 9 k-points, spin-polarised): 43 to 70 min each on 16 vCPUs (Intel Xeon).", "PBEsol+U single point, 2 runs (24 atoms, 6 k-points, spin-polarised): 35 s to 5.0 min each on 4 vCPUs (Intel Xeon).", "PBEsol+U search for the lowest filling of the orbitals (24 atoms, 6 k-points, spin-polarised, light settings): 9.4 min on 4 vCPUs (Intel Xeon).", "Together these used 32 vCPU-hours."]}}